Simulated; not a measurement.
{"formula": "HfZr3N", "space_group": "Cm", "property": "relaxed structure and formation energy", "method": {"name": "r²SCAN", "program": "dft", "known_error": "On compounds other than oxides and halides in our tests, it missed measured formation enthalpies by 0.06 eV per atom and volumes by 1.6% on average. Its competing phases and elements may have used any of our builds. Put on one zero, their energies agreed within 0.13 meV per atom in nine of ten, but about one magnetic run in fifty ended in another state."}, "notes": ["A learned potential took the relaxation's first steps, and DFT finished it. No distortion of lower symmetry was looked for, except any that an order of spins or orbitals brings, so the crystal may be unstable against one.", "The values with spin–orbit coupling rest on a further run, with no atom moved. All the others leave it out.", "The hull is built from a list of measured and predicted phases of these elements, in the same method. Most of those were relaxed by a learned potential and then loosely by DFT, which in a few left the potential's cell as it was.", "In our tests the cohesive energies of 22 transition metals missed by 0.4 eV per atom on average, and a compound carries its elements' errors in proportion.", "The states at the Fermi level are averaged over about 0.1 eV.", "A label such as Hf1 counts that element's sites, in the structure's order.", "The formation energy is relative to hcp Hf, ω-Zr (lower in r²SCAN than its usual form) and N₂ molecules."], "structure": {"cell": {"a": 10.455, "b": 6.529, "c": 5.669, "beta": 90.13}, "sites": [["Hf", "2a", 0, 0, 0], ["Hf", "2a", 0.2523, 0, 0.3302], ["Zr", "2a", 0.4978, 0, 0.9737], ["Zr", "2a", 0.7463, 0, 0.3272], ["Zr", "4b", 0.2486, 0.2502, 0.8088], ["Zr", "4b", 0.4994, 0.2435, 0.4958], ["N", "2a", 0.3664, 0, 0.6534], ["N", "2a", 0.6306, 0, 0.6568]], "relaxed_in": "r²SCAN", "before_relaxation": {"source": "a calculated one from the Alexandria database", "space_group": "Cm", "cell": {"a": 10.478, "b": 6.579, "c": 5.649, "beta": 90.2}, "sites": [["Hf", "2a", 0, 0, 0], ["Hf", "2a", 0.2509, 0, 0.3388], ["Zr", "2a", 0.498, 0, 0.9832], ["Zr", "2a", 0.7485, 0, 0.3357], ["Zr", "4b", 0.249, 0.2503, 0.8197], ["Zr", "4b", 0.4997, 0.2419, 0.4992], ["N", "2a", 0.3658, 0, 0.6605], ["N", "2a", 0.631, 0, 0.6656]]}}, "values": {"formation_energy_eV_per_atom": -0.796, "energy_above_hull_meV_per_atom": 45, "cohesive_energy_eV_per_atom": 6.44, "band_gap_eV": 0.0, "states_at_fermi_level_per_eV_per_atom": 0.41, "unenhanced_sommerfeld_coefficient_mJ_per_K2_per_mol_of_atoms": 0.96, "density_g_per_cm3": 8.0, "volume_Å3_per_atom": 19.35, "magnetic_order": "none", "formation_energy_with_spin_orbit_eV_per_atom": -0.797, "band_gap_with_spin_orbit_eV": 0.0, "states_at_fermi_level_with_spin_orbit_per_eV_per_atom": 0.41, "dimensions_of_bonding": 3, "is_polar": true, "nearest_neighbours_Å": {"Hf–N": 2.18, "Zr–N": 2.22, "Hf–Hf": 3.23}, "neighbours": {"Hf1": "1 Hf at 3.23 Å and 11 Zr at 3.24 to 3.31 Å [anticuboctahedron]", "Hf2": "1 N at 2.18 Å, 11 Zr (4 at 3.17, 5 at 3.27 and 2 at 3.38 Å) and 1 Hf at 3.23 Å", "Zr1": "2 N at 2.27 Å (75° apart), 9 Zr at 3.14 to 3.36 Å and 3 Hf at 3.27 Å", "Zr2": "1 N at 2.23 Å, 9 Zr at 3.18 to 3.36 Å and 3 Hf (1 at 3.24 and 2 at 3.27 Å)", "Zr3": "2 N at 2.22 and 2.23 Å (134° apart), 8 Zr at 3.15 to 3.36 Å and 4 Hf at 3.17 to 3.38 Å", "Zr4": "2 N at 2.29 Å (74° apart), 8 Zr at 3.14 to 3.36 Å and 4 Hf (1 at 3.17, 2 at 3.27 and 1 at 3.31 Å)", "N1": "1 Hf at 2.18 Å and 5 Zr (2 at 2.23, 1 at 2.27 and 2 at 2.29 Å) [NHfZr₅ octahedron, angles 87 to 94°]", "N2": "6 Zr at 2.22 to 2.29 Å [NZr₆ octahedron, angles 87 to 95°]"}, "lowest_mixture_of_other_formulas": [{"formula": "Zr2N", "space_group": "P4_2/mnm", "share_of_atoms": 0.525, "formation_energy_eV_per_atom": -1.38, "structure_is_from": "the Materials Project"}, {"formula": "HfZr2", "space_group": "P6/mmm", "share_of_atoms": 0.375, "formation_energy_eV_per_atom": -0.03, "structure_is_from": "OQMD"}, {"formula": "Hf3N", "space_group": "P6_322", "share_of_atoms": 0.1, "formation_energy_eV_per_atom": -1.051, "structure_is_from": "Alexandria"}], "energy_above_that_mixture_meV_per_atom": 45}, "notes_on_the_results": {"notes": ["Another structure of this formula, one from Alexandria in space group Pmn2_1, lies 28 meV per atom below the crystal. That structure has a formation energy of −0.825 eV per atom and 19.2 Å³ per atom, and is listed with 10 atoms in its primitive cell. On its own mesh of k-points, that structure's gap is zero in r²SCAN.", "No lower state came from starting with parallel spins."]}, "run_times": {"relaxation_and_ground_state": ["The learned potential PET-MAD, first guess at the structure, which DFT may not use (10 atoms): 9 s on 4 vCPUs (Intel Xeon).", "r²SCAN single point, 2 runs (10 atoms): 28 s (50 k-points, spin-polarised) and 28 s (180 k-points, light settings) on 4 vCPUs (AMD EPYC).", "r²SCAN single point, 3 runs (10 atoms): from 13 s to 16 s (both of those: 180 k-points, spin-polarised, light settings) on 16 vCPUs (AMD EPYC), summing to 45 s.", "r²SCAN relaxation (10 atoms, 192 k-points, 7 steps): 24 s on 16 vCPUs (AMD EPYC).", "r²SCAN single point with band energies (10 atoms, 240 k-points, bands at 331 k-points): 28 s on 16 vCPUs (AMD EPYC).", "r²SCAN single point with density of states (10 atoms, 90 k-points, 720-point k-mesh for the density of states): 17 s on 16 vCPUs (AMD EPYC).", "r²SCAN+SOC single point with density of states (10 atoms, 90 k-points, 720-point k-mesh for the density of states): 54 s on 16 vCPUs (AMD EPYC).", "Together these used 49 vCPU-minutes."]}}